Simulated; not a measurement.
{"formula": "La3Si", "space_group": "Pnma", "property": "magnetic ground state among collinear orders", "method": {"name": "r²SCAN", "program": "dft", "known_error": "On metals with no moment on V to Ni or in an f shell in our tests, it told rightly whether a magnet has a net moment or is an antiferromagnet in 4 of 7, gave moments to 7 of 18 that have no magnetic order, and made weak magnets' moments several times too large. Its competing phases and elements may have used any of our builds. Put on one zero, their energies agreed within 0.13 meV per atom in nine of ten, but about one magnetic run in fifty ended in another state."}, "notes": ["The moments are spins alone, and a site's is that within a sphere whose radius is about 0.4 of its atom's shortest bond.", "A label such as La1 counts that element's sites, in the structure's order."], "caution": "Some of these results are doubtful; see the notes after them.", "structure": {"cell": {"a": 8.087, "b": 9.835, "c": 6.546}, "sites": [["La", "4c", 0.0309, 0.25, 0.1299], ["La", "8d", 0.1812, 0.0519, 0.6257], ["Si", "4c", 0.3793, 0.25, 0.9167]], "relaxed_in": "r²SCAN", "starting_structure": "a calculated one from the Alexandria database"}, "values": {"magnetic_order": "antiferromagnetic", "kind_of_order_is_decided_in_this_method": true, "net_moment_μB_per_formula_unit": 0.0, "site_moments_μB": {"La1": [0.22, -0.22, 0.0], "La2": [0.12, -0.12, 0.0]}, "list_of_orders": [{"order": "the ground state's order (spins opposed in all of the La1–La1 pairs at 5.23 Å and all at 6.92 Å)", "energy_meV_per_magnetic_atom": -12.3}, {"order": "spins opposed in all of the La1–La1 pairs at 5.23 Å, all at 6.89 Å and all at 6.92 Å (0.2 μB on La)", "energy_meV_per_magnetic_atom": -8.0}, {"order": "parallel spins (0.1 μB on La)", "energy_meV_per_magnetic_atom": 0}]}, "ground_state": {"method": "r²SCAN", "program": "dft", "energy_above_hull_meV_per_atom": null}, "notes_on_the_results": {"notes": ["By their coarse meshes of k-points, the list's energies can be several meV off.", "Spins are parallel out to 3.51 Å, and opposed in all of the La1–La2 pairs at 3.77 Å and in none at 3.82 Å. DFT often gives a metal weak moments that the real one lacks, so this one's may not be real.", "This is the lowest state found from 22 collinear starts. The list's distances and energies, per magnetic atom, are from rougher runs with fewer k-points, on one structure close to the final one. With the two compared states relaxed and with the full k-points, this state lies 11.9 meV per magnetic atom below parallel spins. The comparison of the orders leaves out another run of the search, which is ferromagnetic, with a net 1.0 μB per formula unit, and lies 7.0 meV per magnetic atom above this state, though it has 94% of this state's k-points. The atoms that count as magnetic here are half of the La.", "Parallel spins gain 13.1 meV per magnetic atom when they are relaxed from this order's own structure. The comparison of the orders is with that state, on a finer k-mesh than the other final runs', on whose own mesh it lies 12.2 meV per magnetic atom above this one.", "In its magnetic order, a distortion shifts atoms by up to 0.05 Å, which is averaged out in the structure that is given."]}}